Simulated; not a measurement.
{"formula": "CsPuSeS", "space_group": "R3m", "property": "refractive index and optical absorption", "method": {"name": "r²SCAN+rVV10 by independent particles, moved to HSE06's gap, without excitons, local fields, phonons or spin–orbit coupling", "program": "dft", "known_error": "We have no test on magnets, and in our tests on 54 other crystals with direct gaps over 1.2 eV, it missed the refractive index measured below the gap by 3% on average."}, "notes": ["Spin–orbit coupling, which is left out, splits a partly filled f shell, and may change the gap and this spectrum markedly.", "The onsets share the error of HSE06's gap. We have no test on such magnets, and in our tests on four magnetic dioxides of actinides HSE06 missed the measured gap by 0.3 eV on average.", "Coordinates of k are in the reciprocal axes of the conventional cell.", "The remaining notes are on the crystal's structure and ground state.", "A partly filled 5f shell has several states in r²SCAN, and a calculation can end in one that is up to 0.1 eV per atom above the lowest, with another gap and another ranking of the magnetic orders.", "r²SCAN puts the filled 5f levels of plutonium too high and the empty ones too low, so the real gap may be much wider than r²SCAN's.", "r²SCAN+rVV10 can choose the wrong magnetic order, or give one to a crystal that really has none."], "caution": "Some of these results are doubtful; see the notes after them.", "values": {"refractive_index_at_long_wavelengths": 2.25, "electronic_permittivity": 5.05, "refractive_index_at_589_nm": 2.45, "refractive_index_at_589_nm_by_polarisation": {"across c": 2.56, "along c": 2.21}, "birefringence_at_long_wavelengths": 0.199, "birefringence_at_589_nm": 0.383, "abbe_number": null, "onset_of_direct_absorption_at_1_per_μm_eV": 2.32, "onset_above_band_gap_eV": 0.61, "onset_of_direct_absorption_at_10_per_μm_eV": 2.56, "direct_absorption_at_589_nm_per_μm": 0, "efficiency_of_an_ideal_solar_cell_0.5_μm_thick_by_direct_absorption_percent": 10.8}, "structure": {"cell": {"a": 4.241, "c": 24.625}, "sites": [["Cs", "3a", 0, 0, 0], ["Pu", "3a", 0, 0, 0.1635], ["Se", "3a", 0, 0, 0.5629], ["S", "3a", 0, 0, 0.7723]], "relaxed_in": "r²SCAN+rVV10", "starting_structure": "a calculated one from the Alexandria database"}, "ground_state": {"method": "r²SCAN+rVV10", "program": "dft", "energy_above_hull_meV_per_atom": 25, "magnetic_order": "ferromagnetic", "kind_of_order_is_decided_in_this_method": false}, "notes_on_the_results": {"notes": ["Every transition is moved up by 1.52 eV, which makes the least direct gap 2.32 eV, as in HSE06. The band gap in HSE06 is 1.71 eV, and without phonons nothing is absorbed between the two.", "The transition across r²SCAN+rVV10's least direct gap, at the zone-boundary point k = (0, 0.5, 1), is forbidden or nearly so: its Kane energy 2|p|²/m is under 0.01 eV. The first transition at that point whose mean Kane energy is 1 eV or more lies 2.56 eV higher.", "Some polarisation reaches 1 per μm at 2.32 eV, and at 2.57 eV all of them do, a spread of 0.25 eV. By axis, it is first reached at 2.32 eV across c and 2.57 eV along c.", "Up to 9 eV, the mean ε₂, smoothed by 0.1 eV, has 5 peaks, of which the lowest in energy and the most prominent are 1.9 at 2.7 eV, 2.5 at 3.8 eV, 5.6 at 6.4 eV and 6.6 at 8.2 eV.", "The mean index rises by 0.3435 from 656 to 486 nm, for an Abbe number of 4.2, which doesn't count, since the crystal absorbs at or near those wavelengths.", "Sunlight (AM1.5G) offers 22.1 mA/cm² above the band gap of 1.71 eV, of which a film 500 nm thick on a mirror, with no reflection at its front, absorbs 8.5 by direct transitions. With only the radiative loss of a perfect absorber with that gap, a film's efficiency would be 10.8%. With so indirect a gap a real film also absorbs with a phonon's help, as silicon does, and could be far more efficient. That is as uncertain as the absorption near the edge.", "The shift exceeds the gap that it corrects, so the strength of the absorption near the edge is uncertain. Where that absorption is strong, the index is uncertain too, even at long wavelengths. In a magnet one shift for all transitions is crude, and those within an ion's own shell, which colour many such crystals, are missing. Its magnetic order, with its orbitals, has less symmetry than the given structure, and so adds to any difference between polarisations. Domains, or warmth, would average that part out. With Pu, spin–orbit coupling could lower the edge by anything from almost nothing to about 1.2 eV, and no value from this spectrum is corrected for that. If p, d or f levels of Pu form a band edge, spin–orbit coupling mixes them, which can brighten a weak or forbidden transition, though not one that parity forbids, and can shrink the spread between polarisations. r²SCAN+rVV10 misplaces the f levels of Pu, so the transitions from or to them are unreliable.", "The order of its spins splits polarisations that the given structure makes alike, so the spread of the onsets is unsure, and the birefringence may owe something to that order.", "The remaining notes are on the crystal's structure and ground state.", "The ground state's moments on plutonium are the spins alone, without the orbital moments that spin–orbit coupling brings. The real moments on plutonium, and their order, may be quite different, or they may vanish.", "The magnetic order is undecided, since the lowest states are too close to rank with confidence.", "A distortion to a lower symmetry strains the crystal by up to 0.8%, which is averaged out in the structure that is given."]}, "run_times": {"this_property": ["HSE06 single point with band energies, 2 runs (4 atoms, 64 k-points, bands at 4 k-points, spin-polarised): 3.1 to 13 min each on 16 vCPUs.", "PBEsol+U single point, 2 runs (4 atoms, 24 k-points, spin-polarised): 6 to 8 s each on 4 vCPUs (Intel Xeon).", "PBEsol+U search for the lowest filling of the orbitals (4 atoms, 24 k-points, spin-polarised, light settings): 30 s on 4 vCPUs (Intel Xeon).", "r²SCAN+rVV10 single point with independent-particle optics, 2 runs (4 atoms, 288 k-points, spin-polarised): 3.8 min (1 k-point for the optics, 20 empty bands) and 17 min (35 empty bands, k·p interpolation between the k-points) on 4 vCPUs (Intel Xeon).", "Together these used 5.9 vCPU-hours."]}}